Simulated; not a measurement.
{"formula": "BaFe(AsO4)2", "space_group": "C2", "property": "Bader charges", "method": {"name": "r²SCAN+U (U = 2.5 eV on Fe), with Bader's analysis of the density", "program": "our DFT code", "known_error": "In our tests on over 100 crystals, our DFT code's and VASP's mean charges of an element differed by 0.01 e in the median, and by about 0.3 e at most, in perchlorates, where our DFT code's match a calculation with all the electrons."}, "notes": ["Sites are numbered by element in the order of the structure's list, and are given only where an element's atoms differ by 0.05 e or more.", "A Bader charge is not an oxidation state: in a salt it's usually smaller, and in an alloy it also counts how the atoms share the space.", "Our own script averages the atoms' charges, and gives any maximum of the density on a bond between two like atoms of a non-metal or metalloid to those atoms.", "The remaining notes are on the crystal's structure and ground state.", "In our tests on oxides, the gap in r²SCAN with a U missed measured ones by 0.5 eV on average, and was about as often too wide as too narrow.", "r²SCAN+U can choose the wrong magnetic order, or give one to a crystal that really has none."], "caution": "The crystal's structure or ground state is in some doubt; see the notes after the results.", "values": {"mean_charges_e": {"Ba": 1.7, "Fe": 2.01, "As": 2.78, "O": -1.16}, "charges_of_unlike_sites_e": {"O1": -0.97, "O2": -1.22, "O3": -1.23, "O4": -1.22}, "mean_basin_volumes_Å3": {"Ba": 25.3, "Fe": 8.2, "As": 7.8, "O": 15.0}}, "structure": {"cell": {"a": 8.504, "b": 5.015, "c": 8.554, "beta": 112.13}, "sites": [["Ba", "2a", 0, 0, 0], ["Fe", "2b", 0, 0.5409, 0.5], ["As", "4c", 0.2486, 0.512, 0.2814], ["O", "4c", 0.0635, 0.1911, 0.6358], ["O", "4c", 0.0888, 0.6532, 0.3218], ["O", "4c", 0.2019, 0.5392, 0.074], ["O", "4c", 0.2197, 0.6901, 0.6601]], "relaxed_in": "r²SCAN+U (U = 2.5 eV on Fe)", "starting_structure": "a calculated one from the Alexandria database"}, "ground_state": {"method": "r²SCAN+U", "program": "our DFT code", "energy_above_hull_meV_per_atom": 141, "magnetic_order": "ferromagnetic", "kind_of_order_is_decided_in_this_method": false}, "notes_on_the_results": {"notes": ["The remaining notes are on the crystal's structure and ground state.", "The crystal's relaxation began in space group R32 with 12 atoms in the primitive cell, and didn't keep that symmetry.", "The magnetic order is undecided, since the lowest states are too close to rank with confidence."]}, "run_times": {"this_property": ["Our DFT code, r²SCAN+U single point with Bader charges (12 atoms, 256 k-points, spin-polarised): 35 s on 16 vCPUs (Intel Xeon)."]}}